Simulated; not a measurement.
{"formula": "ZnInAsTe", "space_group": "R3m", "property": "point defect", "of": {"defect": "Te vacancy"}, "method": {"name": "r²SCAN+rVV10 supercell at one k-point, searched from several starting structures in PBEsol, corrected for its size, and set against HSE06's band edges", "program": "VASP 6.6.1, with our DFT code for the band edges and the permittivity, and pydefect 0.10.1 for the correction", "known_error": "Seven anion vacancies' levels were 0.6 eV from measured ones on average; formation energies were 0.5 eV off for Schottky and Frenkel pairs, nearly all in halides, and a like calculation of neutral oxygen vacancies was 0.8 eV off."}, "notes": ["Charges from +2 to 0 were calculated, in a supercell of 48 atoms whose images lie 11.4 Å apart. There, at one mean-value k-point, away from Γ, VASP relaxed eight defect structures with PBEsol, and then, with r²SCAN+rVV10, the best at each charge that the defect held. A relaxation stops, often at its first step in the second functional, once it is predicted to gain under 4 meV more in the first or 8 meV in the second, and that gain is counted. One that runs out of steps may have up to 50 meV left. The size correction (after Kumagai and Oba) uses a static permittivity of 12.9.", "Only the nearest neighbours are listed, so longer bonds may be left out.", "The remaining notes are on the crystal's structure and ground state.", "Without spin–orbit coupling, a narrow gap in r²SCAN+rVV10 of a compound of Sb, Te, Hg or Tl can be too wide as well as too narrow.", "With spin–orbit coupling a gap in r²SCAN+rVV10 is usually too narrow, so it needn't be nearer the real one than the gap without."], "caution": "Some of these results are doubtful; see the notes after them.", "values": {"host_band_gap_eV": 1.01, "stable_charges": [2, 0], "further_charges_may_be_stable": true, "transition_levels": [{"charges": "+2/0", "above_valence_band_eV": 0.59, "below_conduction_band_eV": 0.42}], "formation_energy_with_fermi_level_at_valence_band_top_eV": {"+2": 0.89, "+1": 1.61, "0": 2.07}, "formation_energy_with_fermi_level_in_mid_gap_eV": 1.91, "growth_for_these_energies": {"favours_the_defect": "most", "chemical_potentials_from_elements_at_0_K_eV": {"Te": -1.07}, "in_equilibrium_with": ["the phases into which the crystal would decompose, in its place", "elemental Zn", "solid ZnTe from the Materials Project"]}, "opposite_growth": {"chemical_potentials_from_elements_at_0_K_eV": {"Te": -0.26}, "in_equilibrium_with": ["the phases into which the crystal would decompose, in its place", "elemental As", "solid InAs from the Materials Project", "solid ZnTe from the Materials Project", "solid ZnIn₃AsTe₄ (structure by analogy)"], "adds_to_formation_energy_eV": 0.81}, "capture_of_a_carrier": {"charge_before": 1, "captures": "electron", "zero_phonon_line_eV": 0.56, "relaxation_energy_eV": 0.68, "mean_phonon_energy_meV": 12, "huang_rhys_factor": 59.0, "classical_barrier_to_nonradiative_capture_eV": 0.01, "emission_peak_if_radiative_eV": null, "emission_width_at_300_K_eV": null}}, "structure": {"cell": {"a": 4.303, "c": 21.095}, "sites": [["Zn", "3a", 0, 0, 0], ["In", "3a", 0, 0, 0.4875], ["As", "3a", 0, 0, 0.1149], ["Te", "3a", 0, 0, 0.6227]], "relaxed_in": "r²SCAN+rVV10", "starting_structure": "a calculated one, made by putting other elements into a structure from the Materials Project or the Crystallography Open Database and relaxing it with the learned potential PET-OMat"}, "ground_state": {"method": "r²SCAN+rVV10", "program": "our DFT code", "energy_above_hull_meV_per_atom": 10, "magnetic_order": "none"}, "notes_on_the_results": {"notes": ["Aligned by the mean electrostatic potential, HSE06's valence-band top lies 0.20 eV below r²SCAN+rVV10's, and its conduction-band bottom 0.16 eV above r²SCAN+rVV10's, whose gap is 0.66 eV with the supercell's settings. These values leave out spin–orbit coupling, which narrows the ground state's gap by 0.19 eV. Unless it is said below, a deep level stays put while those edges move, so its depth changes by that edge's shift.", "The level (+2/0) takes more than one electron at once (negative U), and there the charge +1 lies 0.13 eV higher.", "At a charge of +2, its 3 nearest Zn (at first 2.65 Å away) move about 0.5 Å outwards, and its nearest In (at first 2.85 Å away) moves about 0.45 Å outwards. At a charge of 0, one In atom nearby moves 1.1 Å towards the site, and then has 3 As at 2.85 to 2.88 Å.", "These energies put the crystal 10 meV per atom above its competing phases of other formulas, which is within the functional's error, so it is taken as level with them, which narrows the chemical potentials' range or fixes them.", "At a charge of +1 the defect can capture an electron from the conduction-band bottom, which frees 0.56 eV. The atoms then move, by 9.0 amu^½ Å in mass-weighted distance, and give 0.68 eV to phonons, which is more than that, so it gives off no light. Of that relaxation, 0.04 eV is the correction for the cell's size, mostly for the ions' polarisation beyond it. The motion and its forces are only those within the cell. By the forces that set off that motion, the phonons' mean energy is 12 meV, and so the Huang–Rhys factor is 59. The two states' parabolas cross 0.01 eV up, which is the classical barrier to capture without light. Any error in HSE06's gap passes into these energies. This capture is at the level (+1/0), 0.46 eV above the valence-band top and 0.56 eV below the conduction-band bottom. That isn't among the levels above, since the state at a charge of +1 misses being stable by 0.13 eV where it comes nearest. In that state, with one unpaired electron and 44% of the atoms' spin on one In, its 3 nearest Zn (at first 2.65 Å away) move about 0.45 Å outwards, and its nearest In (at first 2.85 Å away) moves about 0.4 Å inwards. Stiff modes rule the phonons' mean energy, so the Huang–Rhys factor is a lower bound. In our tests in GaN, this method's emission peaks were 0.15 to 0.9 eV too low.", "No run was made at a negative charge, since the search stops where PBEsol shows no level of the defect's own for more electrons, so such a state isn't ruled out.", "With the Fermi level at the conduction-band bottom, As on Te's site and a distant vacancy of As together cost 0.5 eV less, so there this vacancy may turn into such a pair."]}, "run_times": {"this_property": ["Our DFT code, r²SCAN single point, 2 runs (4 atoms): 5 s (108 k-points) and 6 s (392 k-points) on 4 vCPUs.", "Our DFT code, r²SCAN single point with band energies, 5 runs (4 atoms, 196 k-points): from 7 s (bands at 4 k-points) to 19 s (bands at 150 k-points) on 4 vCPUs, summing to 52 s.", "Our DFT code, HSE06 single point with band energies (4 atoms, 196 k-points, bands at 2 k-points): 53 s on 16 vCPUs (AMD EPYC).", "Our DFT code, r²SCAN DFPT Γ-point phonons, permittivity and Born charges with their ground state (4 atoms, 392 k-points, further k-points of its own for the field's response): 73 s on 16 vCPUs (AMD EPYC).", "pydefect, finite-size charge corrections, 9 runs: 2 to 3 s each on 4 vCPUs, summing to 20 s.", "Its runs, timed or not, include those on the perfect crystal, and any on an element, but not those behind its hull of competing phases."]}}